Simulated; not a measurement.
{"formula": "Na3PaO4", "space_group": "Cmmm", "property": "refractive index and optical absorption", "method": {"name": "r²SCAN by independent particles, moved to HSE06's gap, without excitons, local fields, phonons or spin–orbit coupling", "program": "dft", "known_error": "In our tests on 54 crystals with direct gaps over 1.2 eV, it missed the refractive index measured below the gap by 3% on average, while Abbe numbers were about a quarter too high, and absorption near the edge was often only half the measured."}, "notes": ["If p, d or f levels of Pa form a band edge, spin–orbit coupling mixes them, which can brighten a weak or forbidden transition, though not one that parity forbids, and can shrink the spread between polarisations. r²SCAN misplaces the f levels of Pa, so the transitions from or to them are unreliable.", "The onsets share the error of HSE06's gap. In our three tests on gaps that end in an empty f level, HSE06 without spin–orbit coupling lay 0 to 1.1 eV above the measured optical gap.", "Coordinates of k are in the reciprocal axes of the conventional cell.", "The remaining notes are on the crystal's structure and ground state.", "Few compounds of Pa have been made, so a missing competing phase is likelier than usual.", "Where empty 5f levels set the gap, that in r²SCAN can be far narrower than a hybrid functional's, and we haven't tested it against measurement.", "With spin–orbit coupling a gap in r²SCAN is usually too narrow, so it needn't be nearer the real one than the gap without."], "caution": "Some of these results are doubtful; see the notes after them.", "structure": {"cell": {"a": 6.787, "b": 9.257, "c": 3.532}, "sites": [["Na", "2a", 0, 0, 0], ["Na", "4f", 0.25, 0.25, 0.5], ["Pa", "2b", 0.5, 0, 0], ["O", "4h", 0.2861, 0, 0.5], ["O", "4i", 0, 0.2786, 0]], "relaxed_in": "r²SCAN", "starting_structure": "a calculated one from the Alexandria database"}, "values": {"refractive_index_at_long_wavelengths": 1.76, "electronic_permittivity": 3.09, "refractive_index_at_589_nm": 1.78, "refractive_index_at_589_nm_by_polarisation": {"along a": 1.7, "along b": 1.84, "along c": 1.8}, "birefringence_at_long_wavelengths": 0.139, "birefringence_at_589_nm": 0.146, "abbe_number": 44, "onset_of_direct_absorption_at_1_per_μm_eV": 5.61, "onset_above_band_gap_eV": 0.62, "onset_of_direct_absorption_at_10_per_μm_eV": 6.25, "direct_absorption_at_589_nm_per_μm": 0, "efficiency_of_an_ideal_solar_cell_0.5_μm_thick_by_direct_absorption_percent": 0.0}, "ground_state": {"method": "r²SCAN", "program": "dft", "energy_above_hull_meV_per_atom": 21, "magnetic_order": "none"}, "notes_on_the_results": {"notes": ["Every transition is moved up by 1.64 eV, which makes the least direct gap 4.99 eV, as in HSE06. That is also its band gap.", "The transition across r²SCAN's least direct gap, at the zone-boundary point k = (0, 1, 0), is forbidden or nearly so: its Kane energy 2|p|²/m is under 0.01 eV. The first transition at that point whose mean Kane energy is 1 eV or more lies 1.76 eV higher.", "Direct absorption that is under 1 per μm, but can still matter in a thick piece, begins at the least direct gap of 4.99 eV.", "Some polarisation reaches 1 per μm at 5.25 eV, and at 5.74 eV all of them do, a spread of 0.49 eV. By axis, it is first reached at 5.62 eV along a, 5.25 eV along b and 5.57 eV along c. In between, the strongest absorption falls back to 0.90 per μm, at 5.55 eV.", "Up to 12 eV, the mean ε₂, smoothed by 0.1 eV, has 6 peaks, of which the lowest in energy and the most prominent are 2.1 at 6.9 eV, 3.1 at 7.8 eV, 3.9 at 8.7 eV and 5.5 at 9.6 eV.", "Spin–orbit coupling, which is left out, narrows the least direct gap by 0.12 eV, and may move the onsets by as much.", "The remaining notes are on the crystal's structure and ground state.", "The crystal lies 21 meV per atom above another structure of this formula, one built by analogy with a form of Na₃NpO₄, in space group Fmmm."]}, "run_times": {"this_property": ["HSE06 single point with band energies (8 atoms, 54 k-points, bands at 4 k-points): 44 s on 16 vCPUs (Intel Xeon).", "r²SCAN single point with independent-particle optics (8 atoms, 144 k-points, 72-point k-mesh for the optics, 69 bands, k·p interpolation between the k-points): 49 s on 4 vCPUs (Intel Xeon).", "r²SCAN single point with independent-particle optics (8 atoms, 144 k-points, 1 k-point for the optics, 26 empty bands): 14 s on 4 vCPUs (Intel Xeon).", "Together these used 16 vCPU-minutes."]}}